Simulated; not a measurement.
{"series": "The coherent twin boundary on (1 1 2) in bcc crystals", "what_changes": "the crystal", "about": "These values are gathered from the members' own records, and the series may have further members that aren't given here. A pair of members is compared in the methods that have both. The methods disagree on it if two put it in opposite orders, each by more than any stated margin, and it's otherwise too close to tell if one is within that margin. Signs are counted likewise. A percentage is null where the mean size is within the margin. Agreement between methods doesn't show that they're right.", "quantities": [{"quantity": "the fault's energy, in mJ/m²", "methods_and_checks": [{"for": ["V", "Nb", "Mo", "Ta", "W"], "about": "r²SCAN relaxed a member in the DFT code, with plane waves and PAW, and any other functional is a single point on that structure, scaled to its own volume but for HSE06 and TASK. Boundaries of this sort haven't been checked against measurements."}, {"for": ["Fe"], "about": "Boundaries of this sort haven't been checked against measurements."}], "members": [{"member": "V", "note": "For 2 of the structures r²SCAN's search found a state with moments on most atoms of an element, of up to 1.0 μB, and up to 9.9 meV an atom lower. The host isn't a magnet, so that was taken as the functional's error, and the state without spin is given.", "r2SCAN": 228.0, "PBEsol": 254.0, "RPBE": 223.0, "LDA": 263.0}, {"member": "Fe"}, {"member": "Nb", "r2SCAN": 239.0, "PBEsol": 264.0, "RPBE": 235.0, "LDA": 273.0}, {"member": "Mo", "r2SCAN": 637.0, "PBEsol": 586.0, "RPBE": 548.0, "LDA": 581.0}, {"member": "Ta", "r2SCAN": 255.0, "PBEsol": 271.0, "RPBE": 239.0, "LDA": 280.0}, {"member": "W", "r2SCAN": 827.0, "PBEsol": 741.0, "RPBE": 704.0, "LDA": 731.0}]}]}